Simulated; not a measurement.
{"material": "amorphous SiO₂/largely crystalline HfO₂ with an oxide layer of 75% Mg and 25% Ta", "family": "dipole layers between amorphous silica and largely crystalline hafnia", "design": {"dopant": "Mg", "codopant": "Ta", "share": 25}, "added_cations_1e14_per_cm2": {"Mg": 5.44, "Ta": 1.81}, "method": "Learned potentials made this structure. NEP89 quenched the two films, and PET-MAD relaxed them, and then, with every mass set to 25 u, melted the middle of the stack at 5000 K, held it at 3200 K for 4.5 ps, cooled it to 1400 K in 9 ps and then to 100 K, and relaxed it. r²SCAN at 500 eV (PAW, Γ point, dipole correction) then relaxed it for up to 12 steps, towards 0.12 eV/Å. Atoms tagged 0 stayed where the potentials put them, and those tagged 2 moved as one body. The undoped stacks' and crystalline oxides' values were calculated beforehand in the DFT code, with the same PAW files. A threshold shift is the vacuum step of a blank, which is the same stack with a layer of HfO₂, less this stack's.", "check_against_measurements": "This method missed its check: for six elements, differences between mean shifts were 0.32 V off, where 0.25 was allowed and predicting no change gives 0.44. That supports a large change's direction, and not its size. The other quantities are unchecked.", "limits": "There is no silicon channel, gate metal or fixed charge, and the layer was put at the interface by hand. The potentials have no explicit long-range electrostatics. PET-MAD's energies favour large dipoles more than r²SCAN's do, so it probably exaggerates differences between layers. The slab's free faces can set its gap. The melt's height is fixed by an assumed volume for each oxide, which the added thickness mostly repeats.", "note": "This is one small glass. Its step scatters from glass to glass by 0.6 to 1.2 V, depending on the layer, so only the mean of many is a prediction. A state's shares are as the DFT code divides it among the atoms, and another division would give other shares.", "zero_of_the_shifts": "The blank only adds HfO₂ to HfO₂, which should shift nothing, yet its vacuum step lies 0.26 ± 0.05 V from that of the stack with no layer, for an unknown cause. So the zero of these shifts is unsure by about that much, and those from the blank were mostly more negative than the measured ones.", "threshold_shift_of_all_cells_V": {"mean": -0.267, "standard_error": 0.081, "cells": 128, "mean_from_the_stack_with_no_layer": -0.003}, "r2SCAN": {"vacuum_step_hafnia_less_silica_eV": 0.384, "slab_gap_eV": 3.504, "highest_filled_state_shares": {"O": 0.94, "Si": 0.03, "Hf": 0.0, "Mg": 0.01, "Ta": 0.01}, "lowest_empty_state_shares": {"O": 0.67, "Si": 0.33, "Hf": 0.0, "Mg": 0.0, "Ta": 0.0}, "threshold_shift_V": -2.245, "largest_force_left_eV_per_angstrom": 0.052, "dopants": {"Mg": {"effective_coordination_number": 4.39, "oxygen_bond_angstrom": 2.023, "share_of_its_oxygens_on_Si": 0.24, "share_of_its_oxygens_on_Hf": 0.76}, "Ta": {"effective_coordination_number": 4.83, "oxygen_bond_angstrom": 1.916, "share_of_its_oxygens_on_Si": 0.3, "share_of_its_oxygens_on_Hf": 0.6}}, "Si_O_Si_bridges": 43, "oxygens_on_one_Si": 9, "O_O_bonds": 0}, "structure_from_the_learned_potentials": {"cell_angstrom": [10.5, 10.5, 28.0], "elements": "O O O O Si O Si O O O O O Si O O Si Si Si O Si Si O O O Si O Si O O Si O O O Si O O O O O Si Si O O Si O O O O O Si Si O O O O O O Si Si O Si O O O Si Si O O Si O O Si O Hf Hf O O O O O O O O O O O O Hf O O Hf Hf O O O Hf Hf O O Hf O Hf Hf O Hf Hf Hf Hf O O Hf O Hf O O O O O O O O O O Hf O O O O Hf Hf Hf Hf O O O O Hf O Hf O O Hf O O O O O Mg Ta O O O Mg O O Mg O O Mg Ta O Mg Mg", "tags": "0100111100100001010001101111000100100000111011001000101111110001101011012121122222111221122212221112111211211122221211112111212221121222222121111111111111111111111", "positions_angstrom": [[7.958, 3.794, 7.528], [6.366, 8.586, 9.804], [5.118, 6.359, 5.228], [9.864, 5.05, 5.977], [2.87, 9.866, 9.403], [0.798, 3.19, 9.71], [3.603, 2.242, 10.144], [5.931, 10.368, 11.639], [9.252, 0.925, 7.679], [0.346, 1.408, 5.546], [2.618, 3.147, 13.94], [6.62, 9.999, 7.542], [1.799, 3.466, 8.49], [5.679, 4.941, 7.316], [5.818, 0.955, 5.369], [9.737, 8.666, 11.892], [1.825, 1.175, 6.224], [6.568, 8.906, 11.406], [1.164, 7.209, 6.435], [4.845, 2.131, 5.919], [5.746, 4.946, 5.684], [6.704, 3.895, 9.595], [5.147, 1.774, 10.078], [1.703, 10.051, 6.229], [1.875, 9.199, 12.04], [3.765, 5.316, 12.934], [7.764, 4.785, 10.541], [7.02, 4.776, 12.024], [5.318, 7.782, 7.557], [0.31, 5.913, 7.009], [3.46, 8.271, 5.883], [3.397, 2.903, 11.594], [8.858, 8.914, 8.708], [5.643, 9.071, 8.491], [2.92, 9.101, 10.786], [2.117, 8.838, 8.308], [7.311, 4.863, 5.219], [4.976, 3.59, 5.167], [1.847, 2.175, 7.512], [2.095, 8.552, 6.709], [9.113, 7.285, 9.342], [0.395, 9.742, 11.452], [7.577, 0.727, 9.73], [9.296, 1.217, 6.05], [9.263, 4.225, 10.827], [3.322, 3.463, 9.074], [4.357, 10.012, 8.809], [9.771, 6.56, 8.034], [7.892, 6.266, 9.8], [6.4, 3.652, 8.0], [5.002, 7.804, 5.957], [8.697, 2.614, 5.473], [9.94, 7.499, 10.702], [8.28, 0.032, 5.5], [0.156, 2.276, 12.174], [7.067, 2.196, 11.905], [3.62, 7.935, 14.417], [8.322, 10.417, 8.578], [6.424, 1.196, 10.861], [2.345, 10.251, 13.196], [6.719, 10.214, 5.904], [3.318, 1.574, 5.646], [5.481, 2.404, 7.429], [1.357, 4.557, 11.907], [0.224, 3.521, 11.217], [8.514, 4.124, 6.031], [2.624, 0.954, 9.779], [6.064, 8.851, 5.28], [6.933, 3.415, 12.983], [8.146, 9.035, 11.613], [1.253, 4.799, 7.741], [2.756, 4.061, 12.587], [6.158, 2.325, 21.009], [8.798, 9.337, 18.694], [7.622, 2.323, 22.402], [2.484, 0.296, 18.339], [10.033, 3.926, 19.154], [0.905, 5.826, 21.012], [0.905, 9.33, 21.009], [0.908, 2.328, 21.019], [8.88, 9.338, 20.811], [3.669, 7.579, 22.768], [0.134, 1.189, 14.985], [9.869, 0.563, 19.281], [1.792, 9.139, 16.07], [6.475, 4.071, 22.831], [3.632, 9.34, 20.812], [1.179, 0.551, 16.792], [8.192, 0.482, 15.066], [3.667, 4.077, 22.778], [5.045, 7.574, 21.302], [7.627, 5.822, 22.4], [5.613, 3.322, 13.902], [1.23, 7.578, 22.821], [8.883, 2.326, 20.819], [5.039, 0.576, 21.301], [4.234, 2.3, 15.031], [4.939, 7.556, 19.151], [10.06, 4.008, 15.664], [10.289, 0.578, 21.304], [4.871, 0.624, 19.192], [6.236, 7.362, 17.021], [3.872, 9.35, 18.653], [6.48, 7.573, 22.827], [3.626, 5.963, 18.635], [6.655, 0.209, 16.346], [7.627, 9.327, 22.398], [3.7, 2.214, 18.626], [7.489, 0.396, 18.276], [2.52, 7.832, 18.462], [2.377, 5.826, 22.398], [6.154, 9.325, 21.012], [2.376, 2.327, 22.406], [8.915, 4.077, 22.775], [4.424, 4.064, 19.175], [1.223, 0.575, 22.83], [5.068, 9.217, 16.995], [2.709, 1.076, 15.579], [2.016, 2.686, 17.67], [5.995, 6.732, 14.9], [8.914, 0.575, 22.776], [10.175, 7.774, 19.168], [7.564, 7.559, 18.646], [8.464, 5.691, 18.748], [6.472, 0.576, 22.827], [1.976, 5.55, 17.535], [3.665, 0.578, 22.774], [1.226, 4.079, 22.833], [10.292, 7.578, 21.299], [8.58, 2.158, 18.68], [0.776, 7.61, 17.408], [10.291, 4.075, 21.307], [7.547, 2.392, 16.632], [8.882, 5.828, 20.815], [8.919, 7.579, 22.768], [3.634, 5.823, 20.815], [2.376, 9.33, 22.396], [3.632, 2.33, 20.82], [5.039, 4.072, 21.306], [10.005, 5.866, 17.544], [6.156, 5.821, 21.016], [0.594, 4.053, 17.429], [7.452, 3.935, 18.827], [4.794, 2.665, 16.908], [9.781, 8.525, 13.482], [7.534, 5.694, 16.819], [4.934, 5.785, 17.186], [9.186, 5.769, 15.698], [9.066, 2.251, 15.352], [5.737, 7.815, 12.24], [5.201, 0.557, 14.95], [8.225, 3.284, 13.957], [6.208, 4.105, 17.251], [10.006, 2.041, 17.219], [10.418, 7.262, 15.578], [9.196, 9.153, 15.239], [1.71, 7.721, 12.567], [7.541, 8.852, 16.313], [1.353, 1.471, 13.465], [4.763, 6.846, 13.57], [10.111, 9.491, 17.151], [1.198, 7.996, 14.354], [3.441, 9.821, 14.974]]}, "structure_after_r2SCAN": {"cell_angstrom": [10.5, 10.5, 28.0], "elements": "O O O O Si O Si O O O O O Si O O Si Si Si O Si Si O O O Si O Si O O Si O O O Si O O O O O Si Si O O Si O O O O O Si Si O O O O O O Si Si O Si O O O Si Si O O Si O O Si O Hf Hf O O O O O O O O O O O O Hf O O Hf Hf O O O Hf Hf O O Hf O Hf Hf O Hf Hf Hf Hf O O Hf O Hf O O O O O O O O O O Hf O O O O Hf Hf Hf Hf O O O O Hf O Hf O O Hf O O O O O Mg Ta O O O Mg O O Mg O O Mg Ta O Mg Mg", "tags": "0100111100100001010001101111000100100000111011001000101111110001101011012121122222111221122212221112111211211122221211112111212221121222222121111111111111111111111", "positions_angstrom": [[7.958, 3.794, 7.528], [6.38, 8.551, 9.769], [5.118, 6.359, 5.228], [9.864, 5.05, 5.977], [2.871, 9.837, 9.411], [0.755, 3.194, 9.678], [3.552, 2.203, 10.151], [5.879, 10.292, 11.598], [9.252, 0.925, 7.679], [0.346, 1.408, 5.546], [2.455, 3.09, 13.919], [6.62, 9.999, 7.542], [1.799, 3.466, 8.49], [5.679, 4.941, 7.316], [5.818, 0.955, 5.369], [9.699, 8.643, 11.827], [1.825, 1.175, 6.224], [6.602, 8.868, 11.367], [1.164, 7.209, 6.435], [4.845, 2.131, 5.919], [5.746, 4.946, 5.684], [6.665, 3.88, 9.59], [5.096, 1.747, 10.084], [1.703, 10.051, 6.229], [1.86, 9.181, 12.017], [3.689, 5.24, 12.849], [7.699, 4.757, 10.565], [6.907, 4.698, 12.035], [5.318, 7.782, 7.557], [0.31, 5.913, 7.009], [3.46, 8.271, 5.883], [3.292, 2.843, 11.586], [8.858, 8.914, 8.708], [5.643, 9.071, 8.491], [2.897, 9.016, 10.757], [2.117, 8.838, 8.308], [7.311, 4.863, 5.219], [4.976, 3.59, 5.167], [1.847, 2.175, 7.512], [2.095, 8.552, 6.709], [9.076, 7.257, 9.331], [0.371, 9.704, 11.435], [7.515, 0.732, 9.683], [9.296, 1.217, 6.05], [9.196, 4.208, 10.828], [3.309, 3.438, 9.083], [4.357, 10.012, 8.809], [9.771, 6.56, 8.034], [7.857, 6.237, 9.801], [6.4, 3.652, 8.0], [5.002, 7.804, 5.957], [8.697, 2.614, 5.473], [9.92, 7.46, 10.673], [8.28, 0.032, 5.5], [0.062, 2.213, 12.107], [7.035, 2.128, 11.871], [3.857, 7.908, 14.164], [8.327, 10.417, 8.591], [6.367, 1.136, 10.842], [2.368, 10.33, 13.023], [6.719, 10.214, 5.904], [3.318, 1.574, 5.646], [5.481, 2.404, 7.429], [1.265, 4.516, 11.895], [0.154, 3.483, 11.191], [8.514, 4.124, 6.031], [2.584, 0.915, 9.763], [6.064, 8.851, 5.28], [6.763, 3.302, 12.971], [8.173, 9.138, 11.476], [1.253, 4.799, 7.741], [2.66, 4.0, 12.581], [5.808, 1.908, 20.885], [8.498, 8.937, 18.538], [7.273, 1.906, 22.278], [2.227, -0.139, 18.101], [9.697, 3.516, 19.03], [0.555, 5.409, 20.889], [0.555, 8.913, 20.885], [0.558, 1.912, 20.895], [8.531, 8.922, 20.688], [3.319, 7.162, 22.644], [-0.165, 0.852, 14.803], [9.551, 0.15, 19.15], [1.52, 8.848, 15.734], [6.125, 3.654, 22.707], [3.282, 8.923, 20.689], [0.901, 0.166, 16.611], [7.897, 0.114, 14.966], [3.317, 3.66, 22.655], [4.695, 7.157, 21.179], [7.278, 5.406, 22.277], [5.395, 3.11, 13.792], [0.88, 7.161, 22.697], [8.533, 1.91, 20.696], [4.689, 0.159, 21.177], [4.006, 2.038, 14.928], [4.619, 7.144, 19.024], [9.871, 3.601, 15.569], [9.939, 0.162, 21.18], [4.55, 0.224, 19.07], [5.988, 6.994, 16.973], [3.59, 8.946, 18.527], [6.13, 7.157, 22.703], [3.335, 5.56, 18.489], [6.372, -0.142, 16.285], [7.278, 8.91, 22.274], [3.396, 1.817, 18.519], [7.174, 0.02, 18.208], [2.234, 7.444, 18.21], [2.027, 5.409, 22.274], [5.805, 8.908, 20.889], [2.026, 1.91, 22.283], [8.565, 3.661, 22.651], [4.12, 3.673, 19.047], [0.874, 0.159, 22.706], [4.858, 8.852, 16.919], [2.403, 0.899, 15.42], [1.68, 2.263, 17.654], [6.001, 6.433, 14.827], [8.564, 0.158, 22.652], [9.874, 7.375, 19.027], [7.268, 7.124, 18.588], [8.171, 5.252, 18.641], [6.122, 0.159, 22.703], [1.688, 5.132, 17.408], [3.316, 0.162, 22.651], [0.877, 3.663, 22.709], [9.942, 7.162, 21.176], [8.266, 1.754, 18.584], [0.446, 7.173, 17.289], [9.941, 3.658, 21.183], [7.237, 1.998, 16.531], [8.532, 5.412, 20.692], [8.57, 7.163, 22.645], [3.285, 5.407, 20.691], [2.026, 8.914, 22.273], [3.282, 1.914, 20.697], [4.69, 3.655, 21.182], [9.715, 5.459, 17.426], [5.806, 5.405, 20.892], [0.314, 3.652, 17.339], [7.127, 3.515, 18.746], [4.491, 2.328, 16.814], [9.621, 8.355, 13.388], [7.24, 5.266, 16.756], [4.642, 5.429, 17.034], [8.861, 5.308, 15.564], [8.785, 1.883, 15.27], [5.958, 7.662, 12.18], [4.946, 0.291, 14.89], [7.992, 3.182, 14.013], [5.903, 3.736, 17.175], [9.69, 1.621, 17.082], [10.058, 6.868, 15.442], [8.917, 8.807, 15.169], [1.674, 7.727, 12.594], [7.355, 8.521, 16.38], [1.188, 1.398, 13.465], [4.872, 6.675, 13.429], [9.896, 9.097, 17.034], [0.811, 7.674, 14.239], [3.183, 9.627, 14.771]]}, "run_times": ["melt and quench of 2 cells with the learned potential PET-MAD, 64 runs (163 atoms): 2,509 to 5,820 s each on 4 vCPUs (AMD EPYC, Intel Xeon).", "r²SCAN relaxation, 128 runs (163 atoms): 96 to 949 s each on 16 vCPUs (AMD EPYC, Intel Xeon).", "HSE06 single point, 4 runs (163 atoms): 372 to 1,101 s each on 16 vCPUs (AMD EPYC, Intel Xeon)."]}